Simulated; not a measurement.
{"formula": "TlGeI2Br", "space_group": "I4cm", "property": "Bader charges", "method": {"name": "r²SCAN+rVV10, with Bader's analysis of the density", "program": "our DFT code", "known_error": "In our tests on over 100 crystals, our DFT code's and VASP's mean charges of an element differed by 0.01 e in the median, and by about 0.3 e at most, in perchlorates, where our DFT code's match a calculation with all the electrons."}, "notes": ["A Bader charge is not an oxidation state: in a salt it's usually smaller, and in an alloy it also counts how the atoms share the space.", "Our own script averages the atoms' charges, and gives any maximum of the density on a bond between two like atoms of a non-metal or metalloid to those atoms.", "The values leave out spin–orbit coupling.", "The remaining notes are on the crystal's structure and ground state.", "Without spin–orbit coupling, the gap in r²SCAN+rVV10 of a halide of Tl or Pb is typically about 10% too narrow.", "With spin–orbit coupling a gap in r²SCAN+rVV10 is usually too narrow, so it needn't be nearer the real one than the gap without."], "structure": {"cell": {"a": 8.098, "c": 11.17}, "sites": [["Tl", "4b", 0.5, 0, 0], ["Ge", "4a", 0, 0, 0.2277], ["I", "8c", 0.1921, 0.6921, 0.2498], ["Br", "4a", 0, 0, 0.0046]], "relaxed_in": "r²SCAN+rVV10", "starting_structure": "a calculated one from the Alexandria database"}, "values": {"mean_charges_e": {"Tl": 0.7, "Ge": 0.83, "I": -0.47, "Br": -0.59}, "mean_basin_volumes_Å3": {"Tl": 36.7, "Ge": 18.2, "I": 44.9, "Br": 38.5}}, "ground_state": {"method": "r²SCAN+rVV10", "program": "our DFT code", "energy_above_hull_meV_per_atom": 55, "magnetic_order": "none"}, "run_times": {"this_property": ["Our DFT code, r²SCAN+rVV10 single point with Bader charges (10 atoms, 5×5×5 k-mesh): 49 s on 4 vCPUs (Intel Xeon)."]}}